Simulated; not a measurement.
{"formula": "SrNiO3", "space_group": "Pm-3m", "property": "band gap", "method": {"name": "HSE06, without phonons or spin–orbit coupling", "program": "dft", "known_error": "In our tests HSE06 and r²SCAN disagreed on which magnets are half-metals, as on Co₂MnSi and Co₂FeSi, and we have no test of one spin's gap against measurement."}, "notes": ["HSE06 exaggerates a metal's splitting of the spins, and can make a half-metal of one that really has no such gap, or no moments.", "The calculation keeps the crystal's symmetry, so it could miss a gap that needs orbitals or charges to order, or atoms to pair.", "The remaining notes are on the crystal's structure and ground state.", "r²SCAN+U can choose the wrong magnetic order, or give one to a crystal that really has none."], "caution": "The crystal's structure or ground state is in some doubt; see the notes after the results.", "values": {"band_gap_eV": 0.0, "gap_of_one_spin_eV": 2.9, "sizes_of_the_largest_moments_within_atomic_spheres_μB": {"Ni": 1.04, "O": 0.35}}, "structure": {"cell": {"a": 3.832}, "sites": [["Sr", "1a", 0, 0, 0], ["Ni", "1b", 0.5, 0.5, 0.5], ["O", "3c", 0, 0.5, 0.5]], "relaxed_in": "r²SCAN+U (U = 2.4 eV on Ni)", "starting_structure": "a calculated one from the Materials Project"}, "ground_state": {"method": "r²SCAN+U", "program": "dft", "energy_above_hull_meV_per_atom": 147, "band_gap_eV": 0.0, "magnetic_order": "ferrimagnetic"}, "notes_on_the_results": {"notes": ["It is a half-metal in HSE06: the spin of the negative moments has a gap of 2.90 eV, with the Fermi level about 0.7 eV above the gap's lower edge.", "In r²SCAN+U it is a half-metal too.", "The remaining notes are on the crystal's structure and ground state.", "The crystal lies 147 meV per atom above another structure of this formula, one from our own calculations in space group Pnma.", "The crystal comes out as a metal with its U, which suits insulators: a U favours moments, and an order of charges or orbitals that would open a gap can be missed."]}, "run_times": {"this_property": ["HSE06 single point with band energies, 2 runs (5 atoms, 256 k-points, bands at 4 k-points, spin-polarised): 13 to 15 s each on 16 vCPUs (AMD EPYC).", "PBEsol+U single point, 6 runs (5 atoms, 54 k-points, spin-polarised): 4 to 6 s each on 4 vCPUs (AMD EPYC), summing to 33 s.", "PBEsol+U search for the lowest filling of the orbitals (5 atoms, 54 k-points, spin-polarised, light settings): 4 s on 4 vCPUs (AMD EPYC).", "Together these used 9.9 vCPU-minutes."]}}